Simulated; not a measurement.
{"formula": "C4N4S4Cl2", "space_group": "Pbca", "property": "orbital make-up of the electronic states", "method": {"name": "r²SCAN+rVV10, with Löwdin's projections of the states", "program": "our DFT code", "known_error": "In our tests on 61 crystals, our DFT code and VASP agreed within 0.05 eV on a centre and 1 point on a share nine times in ten, but another choice of orbitals often changes a share by 10 to 60% of itself, and typically moves a centre by 0.1 eV, or by 0.3 for an early metal's d and 0.7 for a metal's p."}, "notes": ["Our DFT code projects the states on free atoms' orbitals, made orthogonal by Löwdin's method, and our own script averages over energy, so counts and shares are approximate.", "A shell's centre is the mean energy of the middle 80% of its filled states, over all its element's atoms, and its marks are the means around their 10% and 90% points. Its count includes its share of the bonds, so a formally empty shell has one too.", "Energies are from the valence-band top, and states are counted down to −12 eV. A shell may have gaps between its marks, so its centre is a mean and needn't be a level. Weight in a distant band can pull a mark far out, and the centre too.", "The shares of the highest filled and the lowest empty state are means over any states that are degenerate with them. Those within 0.3 eV can differ, since a flatter band nearby can outweigh that state.", "The rest of the states lies in shells that aren't named, such as most elements' outer s, or in no orbital, as between the atoms."], "caution": "Some of these results are doubtful; see the notes after them.", "values": {"filled_shells": {"C 2p": {"electrons_per_atom": 2.1, "centre_eV": -6.44, "lower_mark_eV": -10.6, "upper_mark_eV": -2.3}, "N 2p": {"electrons_per_atom": 3.2, "centre_eV": -4.73, "lower_mark_eV": -8.4, "upper_mark_eV": -1.3}, "S 3p": {"electrons_per_atom": 3.7, "centre_eV": -4.35, "lower_mark_eV": -8.5, "upper_mark_eV": -1.1}, "Cl 3p": {"electrons_per_atom": 5.0, "centre_eV": -4.39, "lower_mark_eV": -8.1, "upper_mark_eV": -2.6}}, "shares_within_0.3_eV_of_the_valence_band_top_percent": {"S 3p": 59, "N 2p": 28, "C 2p": 10, "Cl 3p": 1, "the rest": 2}, "shares_within_0.3_eV_of_the_conduction_band_bottom_percent": {"N 2p": 33, "S 3p": 33, "C 2p": 28, "Cl 3p": 1, "the rest": 5}, "shares_of_the_highest_filled_state_percent": {"S 3p": 60, "N 2p": 29, "C 2p": 9, "Cl 3p": 1, "the rest": 1}, "shares_of_the_lowest_empty_state_percent": {"N 2p": 33, "C 2p": 31, "S 3p": 29, "Cl 3p": 2, "the rest": 5}}, "structure": {"cell": {"a": 5.105, "b": 13.206, "c": 14.002}, "sites": [["C", "8c", 0.0642, 0.0294, 0.1399], ["C", "8c", 0.2201, 0.55, 0.0762], ["N", "8c", 0.0552, 0.601, 0.3155], ["N", "8c", 0.0969, 0.0193, 0.5278], ["S", "8c", 0.053, 0.2153, 0.1652], ["S", "8c", 0.146, 0.6794, 0.0695], ["Cl", "8c", 0.0391, 0.093, 0.8447]], "relaxed_in": "r²SCAN+rVV10", "starting_structure": "a measured one from the Crystallography Open Database"}, "ground_state": {"method": "r²SCAN+rVV10", "program": "our DFT code", "energy_above_hull_meV_per_atom": 308, "magnetic_order": "none"}, "notes_on_the_results": {"notes": ["What a shell has below the lowest energy that is counted, as in the 2s bands of N, O and F, is left out, so its count can be short. That limit may run through a band here, so the marks and centres of C 2p may depend on it.", "The remaining notes are on the crystal's structure and ground state.", "In our tests on crystals of molecules, so narrow a gap in r²SCAN+rVV10 was typically 25 to 40% narrower than HSE06's, which may itself be too narrow."]}, "run_times": {"this_property": ["Our DFT code, r²SCAN+rVV10 single point with density of states (56 atoms, 45 k-points, 220-point k-mesh for the density of states): 3.8 min on 16 vCPUs (Intel Xeon)."]}}